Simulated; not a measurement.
{"series": "Hyperfine couplings: oxygen vacancies in amorphous InGaZnO₄ of low density (5.53 g/cm³)", "what_changes": "the site", "about": "These values are gathered from the members' own records, and the series may have further members that aren't given here. A pair of members is compared in the methods that have both. The methods disagree on it if two put it in opposite orders, each by more than any stated margin, and it's otherwise too close to tell if one is within that margin. Signs are counted likewise. A percentage is null where the mean size is within the margin. Agreement between methods doesn't show that they're right.", "quantities": [{"quantity": "the standard deviation of the whole ESR pattern at charge +1, in mT", "methods_and_checks": ["Plane-wave PAW DFT in VASP 6.6.1, with the potentials In_d, Ga_d_GW, Zn, O and H, at 450 eV, in a periodic amorphous cell of about 72 metal atoms, made self-consistent at the one k-point (¼, ¼, ¼). Each run begins with a rough one in PBEsol, which in a charged cell gives a BRMIX warning, as it starts from neutral atoms. Every run is a single point at a structure that r²SCAN relaxed in our DFT code, in a cell that a learned potential had quenched. A defect's structure is a minimum from a search about one site. It needn't be the lowest there, nor its charge the stable one. The cell has one defect for about 100 O, and a uniform background cancels any charge. Its O are matched to the perfect film's by the least movement, which also names any vacant site, and a distance from the defect is from the nearest of that site and its H. r²SCAN and LAK are meta-GGAs, and HSE06 is a screened hybrid. A hyperfine coupling, as ESR or ENDOR sees it, is between the cell's one unpaired electron and a nucleus, with the atoms at rest, scalar relativity and no spin–orbit coupling. It has an isotropic (Fermi contact) part and a dipolar one, and its principal values include both. The core's polarisation is included for O, and left out for the metals. The nuclear g-factors are 5.586 for ¹H, −0.758 for ¹⁷O, 1.231 for ¹¹⁵In, 1.344 for ⁶⁹Ga and 0.350 for ⁶⁷Zn, from PySCF's table. An atom's spin is that within its own sphere, so the atoms' spins add up to less than one, and H's small sphere holds only about 37% of a neutral H atom's. The spread is the share of the atoms over which the spin lies, by the participation ratio of their spins' sizes. The pattern's standard deviation is that in field of all the ESR lines together, resolved splittings included, from the couplings of all the cell's In, Ga and H, taken as those isotopes, over all directions, at a g of 2 and in a much greater field. It isn't one line's width, and where one nucleus gives most of it, ESR may see separate lines. In, Ga and Zn count as bonded to O within 2.65, 2.35 and 2.5 Å, and to H within 2.45, 2.2 and 2.25, and H to O within 1.3. Such a form is almost never the stable one, and many sites have none. Of about 2,100, 99% lay over the mean of the two neighbouring charges in HSE06, and a neutral H atom by 1.7 to 3.2 eV. In eight small radicals in r²SCAN, each element's largest principal values were on average within 3% of those of PySCF with all electrons. In another, whose spin lies in a p orbital of O, r²SCAN's isotropic part there was 50% too large, and HSE06's 4%. At a Zn with spin in its d shell, the core's term that is left out can exceed the isotropic coupling. In six defects' cells in r²SCAN, four k-points moved the largest isotropic coupling by at most 3%, though in three the gap closed, so a larger cell, which wasn't tried, might not hold the electron so. LAK's and HSE06's values are at r²SCAN's structure, and would differ at their own. No second code has repeated a film. Against the largest principal values at ten nuclei, of interstitial Zn in ZnSe, H in CaF₂, muonium in MgO and the radicals ZnH, GaO and InO, HSE06's median miss was 5%, with eight within 30%, which passes our bars of 15% and three quarters. r²SCAN's was 5%, and LAK's 6%. But the only Ga and In among them, in GaO and InO, were 46 and 68% too small in HSE06, 30 and 44% in r²SCAN, and 10 and 12% in LAK. We found no measured coupling of a vacancy, or in a film."], "members": [{"member": "cell 1, site 110", "r²SCAN": 95.9, "LAK": 93.3, "HSE06": 102.3}, {"member": "cell 1, site 111", "note": "Its form is shallow in r²SCAN, and may ionise in a larger cell.", "r²SCAN": 98.3, "LAK": 93.3, "HSE06": 103.5}, {"member": "cell 1, site 145", "r²SCAN": 530.8, "LAK": 557.6, "HSE06": 565.0}, {"member": "cell 1, site 158", "note": "Its form lies over another that a wider search found at its site.", "r²SCAN": 105.2, "LAK": 96.7, "HSE06": 110.7}, {"member": "cell 1, site 158, from a later search", "note": "Its form is shallow in r²SCAN, and may ionise in a larger cell.", "r²SCAN": 100.1, "LAK": 101.7, "HSE06": 103.7}, {"member": "cell 2, site 116", "r²SCAN": 11.5, "LAK": 11.3, "HSE06": 11.0}, {"member": "cell 2, site 166", "note": "Its form lies over another that a wider search found at its site.", "r²SCAN": 189.1, "LAK": 187.0, "HSE06": 207.5}, {"member": "cell 2, site 166, from a later search", "r²SCAN": 186.7, "LAK": 183.4, "HSE06": 205.7}, {"member": "cell 2, site 81", "r²SCAN": 306.8, "LAK": 300.7, "HSE06": 321.1}, {"member": "cell 3, site 129", "r²SCAN": 68.0, "LAK": 70.0, "HSE06": 69.5}, {"member": "cell 3, site 84", "r²SCAN": 114.6, "LAK": 120.0, "HSE06": 116.9}, {"member": "cell 3, site 93", "r²SCAN": 514.1, "LAK": 522.9, "HSE06": 562.1}, {"member": "cell 4, site 130", "r²SCAN": 57.1, "LAK": 56.1, "HSE06": 58.3}, {"member": "cell 4, site 141", "note": "Its form is shallow in r²SCAN, and may ionise in a larger cell.", "r²SCAN": 106.0, "LAK": 96.7, "HSE06": 114.1}, {"member": "cell 4, site 86", "r²SCAN": 66.6, "LAK": 67.2, "HSE06": 68.2}, {"member": "cell 5, site 101", "r²SCAN": 190.6, "LAK": 186.6, "HSE06": 209.9}, {"member": "cell 5, site 152", "r²SCAN": 290.3, "LAK": 288.7, "HSE06": 308.8}, {"member": "cell 5, site 99", "r²SCAN": 152.0, "LAK": 147.7, "HSE06": 166.8}, {"member": "cell 6, site 106", "r²SCAN": 372.8, "LAK": 363.0, "HSE06": 398.2}, {"member": "cell 6, site 156", "r²SCAN": 244.1, "LAK": 244.7, "HSE06": 272.6}, {"member": "cell 6, site 164", "r²SCAN": 59.9, "LAK": 49.9, "HSE06": 59.7}, {"member": "cell 6, site 78", "r²SCAN": 115.4, "LAK": 107.3, "HSE06": 123.5}, {"member": "cell 7, site 120", "r²SCAN": 280.7, "LAK": 275.8, "HSE06": 300.4}, {"member": "cell 7, site 136", "note": "Its form is shallow in r²SCAN, and may ionise in a larger cell.", "r²SCAN": 532.5, "LAK": 561.9, "HSE06": 587.7}, {"member": "cell 7, site 147", "r²SCAN": 50.7, "LAK": 51.0, "HSE06": 54.4}, {"member": "cell 8, site 127", "r²SCAN": 244.4, "LAK": 236.6, "HSE06": 257.5}, {"member": "cell 8, site 142", "r²SCAN": 54.9, "LAK": 57.1, "HSE06": 58.6}, {"member": "cell 8, site 85", "note": "Its form is shallow in r²SCAN, and may ionise in a larger cell.", "r²SCAN": 301.3, "LAK": 284.8, "HSE06": 320.5}, {"member": "cell 8, site 88", "r²SCAN": 130.6, "LAK": 126.5, "HSE06": 144.6}], "agreement": {"margin": 1.0, "all methods": {"on_each_member's_sign": {"agree": 29, "disagree": 0}, "on_each_pair's_order": {"agree": 392, "disagree": 7, "too_close_to_tell": 7}}, "LAK against r²SCAN": {"on_each_member's_sign": {"agree": 29, "disagree": 0}, "on_each_pair's_order": {"agree": 394, "disagree": 6, "too_close_to_tell": 6}, "mean_difference": -1.09, "mean_absolute_difference_as_percent_of_the_mean_size": 3.4, "mean_absolute_difference_in_changes_between_members_as_percent_of_their_mean_size": 5.9}, "HSE06 against r²SCAN": {"on_each_member's_sign": {"agree": 29, "disagree": 0}, "on_each_pair's_order": {"agree": 400, "disagree": 0, "too_close_to_tell": 6}, "mean_difference": 14.2, "mean_absolute_difference_as_percent_of_the_mean_size": 7.4, "mean_absolute_difference_in_changes_between_members_as_percent_of_their_mean_size": 9.2}}}, {"quantity": "⁶⁹Ga's isotropic coupling at the metal with the most spin at charge +1, in MHz", "methods_and_checks": ["Plane-wave PAW DFT in VASP 6.6.1, with the potentials In_d, Ga_d_GW, Zn, O and H, at 450 eV, in a periodic amorphous cell of about 72 metal atoms, made self-consistent at the one k-point (¼, ¼, ¼). Each run begins with a rough one in PBEsol, which in a charged cell gives a BRMIX warning, as it starts from neutral atoms. Every run is a single point at a structure that r²SCAN relaxed in our DFT code, in a cell that a learned potential had quenched. A defect's structure is a minimum from a search about one site. It needn't be the lowest there, nor its charge the stable one. The cell has one defect for about 100 O, and a uniform background cancels any charge. Its O are matched to the perfect film's by the least movement, which also names any vacant site, and a distance from the defect is from the nearest of that site and its H. r²SCAN and LAK are meta-GGAs, and HSE06 is a screened hybrid. A hyperfine coupling, as ESR or ENDOR sees it, is between the cell's one unpaired electron and a nucleus, with the atoms at rest, scalar relativity and no spin–orbit coupling. It has an isotropic (Fermi contact) part and a dipolar one, and its principal values include both. The core's polarisation is included for O, and left out for the metals. The nuclear g-factors are 5.586 for ¹H, −0.758 for ¹⁷O, 1.231 for ¹¹⁵In, 1.344 for ⁶⁹Ga and 0.350 for ⁶⁷Zn, from PySCF's table. An atom's spin is that within its own sphere, so the atoms' spins add up to less than one, and H's small sphere holds only about 37% of a neutral H atom's. The spread is the share of the atoms over which the spin lies, by the participation ratio of their spins' sizes. The pattern's standard deviation is that in field of all the ESR lines together, resolved splittings included, from the couplings of all the cell's In, Ga and H, taken as those isotopes, over all directions, at a g of 2 and in a much greater field. It isn't one line's width, and where one nucleus gives most of it, ESR may see separate lines. In, Ga and Zn count as bonded to O within 2.65, 2.35 and 2.5 Å, and to H within 2.45, 2.2 and 2.25, and H to O within 1.3. Such a form is almost never the stable one, and many sites have none. Of about 2,100, 99% lay over the mean of the two neighbouring charges in HSE06, and a neutral H atom by 1.7 to 3.2 eV. In eight small radicals in r²SCAN, each element's largest principal values were on average within 3% of those of PySCF with all electrons. In another, whose spin lies in a p orbital of O, r²SCAN's isotropic part there was 50% too large, and HSE06's 4%. At a Zn with spin in its d shell, the core's term that is left out can exceed the isotropic coupling. In six defects' cells in r²SCAN, four k-points moved the largest isotropic coupling by at most 3%, though in three the gap closed, so a larger cell, which wasn't tried, might not hold the electron so. LAK's and HSE06's values are at r²SCAN's structure, and would differ at their own. No second code has repeated a film. Against the largest principal values at ten nuclei, of interstitial Zn in ZnSe, H in CaF₂, muonium in MgO and the radicals ZnH, GaO and InO, HSE06's median miss was 5%, with eight within 30%, which passes our bars of 15% and three quarters. r²SCAN's was 5%, and LAK's 6%. But the only Ga and In among them, in GaO and InO, were 46 and 68% too small in HSE06, 30 and 44% in r²SCAN, and 10 and 12% in LAK. We found no measured coupling of a vacancy, or in a film."], "members": [{"member": "cell 1, site 110, Ga 33 (3 O)", "r²SCAN": 1633.0, "LAK": 1692.0, "HSE06": 1679.0}, {"member": "cell 1, site 111, Ga 35 (3 O)", "note": "Its form is shallow in r²SCAN, and may ionise in a larger cell.", "r²SCAN": 1802.0, "LAK": 1864.0, "HSE06": 1849.0}, {"member": "cell 1, site 158, Ga 38 (3 O)", "note": "Its form lies over another that a wider search found at its site.", "r²SCAN": 1019.0, "LAK": 1020.0, "HSE06": 1004.0}, {"member": "cell 1, site 158, from a later search, Ga 38 (3 O)", "note": "Its form is shallow in r²SCAN, and may ionise in a larger cell.", "r²SCAN": 2323.0, "LAK": 2435.0, "HSE06": 2448.0}, {"member": "cell 3, site 129, Ga 46 (3 O)", "r²SCAN": 1636.0, "LAK": 1713.0, "HSE06": 1698.0}, {"member": "cell 3, site 84, Ga 38 (3 O)", "r²SCAN": 2850.0, "LAK": 2989.0, "HSE06": 2908.0}, {"member": "cell 4, site 130, Ga 30 (3 O)", "r²SCAN": 1382.0, "LAK": 1378.0, "HSE06": 1408.0}, {"member": "cell 4, site 141, Ga 26 (3 O)", "note": "Its form is shallow in r²SCAN, and may ionise in a larger cell.", "r²SCAN": 1020.0, "LAK": 1041.0, "HSE06": 1022.0}, {"member": "cell 4, site 86, Ga 47 (3 O)", "r²SCAN": 1586.0, "LAK": 1643.0, "HSE06": 1640.0}, {"member": "cell 5, site 99, Ga 27 (3 O)", "r²SCAN": 876.0, "LAK": 896.0, "HSE06": 883.0}, {"member": "cell 6, site 164, Ga 43 (4 O)", "r²SCAN": 814.0, "LAK": 824.0, "HSE06": 836.0}, {"member": "cell 6, site 78, Ga 27 (3 O)", "r²SCAN": 1475.0, "LAK": 1530.0, "HSE06": 1503.0}, {"member": "cell 7, site 147, Ga 24 (3 O)", "r²SCAN": 1260.0, "LAK": 1271.0, "HSE06": 1354.0}, {"member": "cell 8, site 142, Ga 34 (3 O)", "r²SCAN": 1370.0, "LAK": 1423.0, "HSE06": 1463.0}, {"member": "cell 8, site 88, Ga 33 (3 O)", "r²SCAN": 1159.0, "LAK": 1196.0, "HSE06": 1179.0}], "agreement": {"margin": 10.0, "all methods": {"on_each_member's_sign": {"agree": 15, "disagree": 0}, "on_each_pair's_order": {"agree": 102, "disagree": 1, "too_close_to_tell": 2}}, "LAK against r²SCAN": {"on_each_member's_sign": {"agree": 15, "disagree": 0}, "on_each_pair's_order": {"agree": 102, "disagree": 1, "too_close_to_tell": 2}, "mean_difference": 47.3, "mean_absolute_difference_as_percent_of_the_mean_size": 3.2, "mean_absolute_difference_in_changes_between_members_as_percent_of_their_mean_size": 7.7}, "HSE06 against r²SCAN": {"on_each_member's_sign": {"agree": 15, "disagree": 0}, "on_each_pair's_order": {"agree": 102, "disagree": 1, "too_close_to_tell": 2}, "mean_difference": 44.6, "mean_absolute_difference_as_percent_of_the_mean_size": 3.1, "mean_absolute_difference_in_changes_between_members_as_percent_of_their_mean_size": 7.3}}}, {"quantity": "¹¹⁵In's isotropic coupling at the metal with the most spin at charge +1, in MHz", "methods_and_checks": ["Plane-wave PAW DFT in VASP 6.6.1, with the potentials In_d, Ga_d_GW, Zn, O and H, at 450 eV, in a periodic amorphous cell of about 72 metal atoms, made self-consistent at the one k-point (¼, ¼, ¼). Each run begins with a rough one in PBEsol, which in a charged cell gives a BRMIX warning, as it starts from neutral atoms. Every run is a single point at a structure that r²SCAN relaxed in our DFT code, in a cell that a learned potential had quenched. A defect's structure is a minimum from a search about one site. It needn't be the lowest there, nor its charge the stable one. The cell has one defect for about 100 O, and a uniform background cancels any charge. Its O are matched to the perfect film's by the least movement, which also names any vacant site, and a distance from the defect is from the nearest of that site and its H. r²SCAN and LAK are meta-GGAs, and HSE06 is a screened hybrid. A hyperfine coupling, as ESR or ENDOR sees it, is between the cell's one unpaired electron and a nucleus, with the atoms at rest, scalar relativity and no spin–orbit coupling. It has an isotropic (Fermi contact) part and a dipolar one, and its principal values include both. The core's polarisation is included for O, and left out for the metals. The nuclear g-factors are 5.586 for ¹H, −0.758 for ¹⁷O, 1.231 for ¹¹⁵In, 1.344 for ⁶⁹Ga and 0.350 for ⁶⁷Zn, from PySCF's table. An atom's spin is that within its own sphere, so the atoms' spins add up to less than one, and H's small sphere holds only about 37% of a neutral H atom's. The spread is the share of the atoms over which the spin lies, by the participation ratio of their spins' sizes. The pattern's standard deviation is that in field of all the ESR lines together, resolved splittings included, from the couplings of all the cell's In, Ga and H, taken as those isotopes, over all directions, at a g of 2 and in a much greater field. It isn't one line's width, and where one nucleus gives most of it, ESR may see separate lines. In, Ga and Zn count as bonded to O within 2.65, 2.35 and 2.5 Å, and to H within 2.45, 2.2 and 2.25, and H to O within 1.3. Such a form is almost never the stable one, and many sites have none. Of about 2,100, 99% lay over the mean of the two neighbouring charges in HSE06, and a neutral H atom by 1.7 to 3.2 eV. In eight small radicals in r²SCAN, each element's largest principal values were on average within 3% of those of PySCF with all electrons. In another, whose spin lies in a p orbital of O, r²SCAN's isotropic part there was 50% too large, and HSE06's 4%. At a Zn with spin in its d shell, the core's term that is left out can exceed the isotropic coupling. In six defects' cells in r²SCAN, four k-points moved the largest isotropic coupling by at most 3%, though in three the gap closed, so a larger cell, which wasn't tried, might not hold the electron so. LAK's and HSE06's values are at r²SCAN's structure, and would differ at their own. No second code has repeated a film. Against the largest principal values at ten nuclei, of interstitial Zn in ZnSe, H in CaF₂, muonium in MgO and the radicals ZnH, GaO and InO, HSE06's median miss was 5%, with eight within 30%, which passes our bars of 15% and three quarters. r²SCAN's was 5%, and LAK's 6%. But the only Ga and In among them, in GaO and InO, were 46 and 68% too small in HSE06, 30 and 44% in r²SCAN, and 10 and 12% in LAK. We found no measured coupling of a vacancy, or in a film."], "members": [{"member": "cell 1, site 145, In 3 (3 O)", "r²SCAN": 5171.0, "LAK": 5432.0, "HSE06": 5503.0}, {"member": "cell 2, site 166, In 2 (4 O)", "note": "Its form lies over another that a wider search found at its site.", "r²SCAN": 1815.0, "LAK": 1797.0, "HSE06": 2000.0}, {"member": "cell 2, site 166, from a later search, In 2 (5 O)", "r²SCAN": 1788.0, "LAK": 1758.0, "HSE06": 1979.0}, {"member": "cell 2, site 81, In 15 (4 O)", "r²SCAN": 2520.0, "LAK": 2474.0, "HSE06": 2629.0}, {"member": "cell 3, site 93, In 8 (4 O)", "r²SCAN": 5000.0, "LAK": 5090.0, "HSE06": 5470.0}, {"member": "cell 5, site 101, In 14 (5 O)", "r²SCAN": 1817.0, "LAK": 1779.0, "HSE06": 2010.0}, {"member": "cell 5, site 152, In 7 (4 O)", "r²SCAN": 2601.0, "LAK": 2643.0, "HSE06": 2801.0}, {"member": "cell 6, site 106, In 2 (4 O)", "r²SCAN": 3572.0, "LAK": 3490.0, "HSE06": 3814.0}, {"member": "cell 6, site 156, In 23 (4 O)", "r²SCAN": 2355.0, "LAK": 2369.0, "HSE06": 2640.0}, {"member": "cell 7, site 120, In 2 (5 O)", "r²SCAN": 2335.0, "LAK": 2300.0, "HSE06": 2487.0}, {"member": "cell 7, site 136, In 4 (4 O)", "note": "Its form is shallow in r²SCAN, and may ionise in a larger cell.", "r²SCAN": 5183.0, "LAK": 5472.0, "HSE06": 5722.0}, {"member": "cell 8, site 127, In 19 (4 O)", "r²SCAN": 1515.0, "LAK": 1492.0, "HSE06": 1635.0}, {"member": "cell 8, site 85, In 21 (5 O)", "note": "Its form is shallow in r²SCAN, and may ionise in a larger cell.", "r²SCAN": 2487.0, "LAK": 2351.0, "HSE06": 2667.0}], "agreement": {"margin": 10.0, "all methods": {"on_each_member's_sign": {"agree": 13, "disagree": 0}, "on_each_pair's_order": {"agree": 74, "disagree": 3, "too_close_to_tell": 1}}, "LAK against r²SCAN": {"on_each_member's_sign": {"agree": 13, "disagree": 0}, "on_each_pair's_order": {"agree": 76, "disagree": 1, "too_close_to_tell": 1}, "mean_difference": 22.2, "mean_absolute_difference_as_percent_of_the_mean_size": 2.9, "mean_absolute_difference_in_changes_between_members_as_percent_of_their_mean_size": 9.0}, "HSE06 against r²SCAN": {"on_each_member's_sign": {"agree": 13, "disagree": 0}, "on_each_pair's_order": {"agree": 75, "disagree": 2, "too_close_to_tell": 1}, "mean_difference": 246.0, "mean_absolute_difference_as_percent_of_the_mean_size": 8.4, "mean_absolute_difference_in_changes_between_members_as_percent_of_their_mean_size": 9.5}}}]}